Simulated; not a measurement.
{"formula": "Mo2C", "space_group": "Pbcn", "property": "relaxed structure and ground state", "method": {"name": "BLYP", "program": "dft", "in_general": "The crystal is relaxed with density functional theory in a plane-wave PAW code, using BLYP, a GGA functional, with spin. DFT starts from a learned potential's guess (PET-MAD or PET-OMat) where that lies near the starting structure, and from the starting structure too where the guess goes far. A few collinear magnetic orders are tried wherever a moment survives, and the relaxation keeps the starting symmetry unless such an order lowers it. All this is at 0 K, for perfectly ordered crystals, without zero-point energy, spin–orbit coupling, a Hubbard U or long-range dispersion forces."}, "values": {"volume_Å3_per_atom": 13.0, "density_g_per_cm3": 8.68, "formation_energy_eV_per_atom": -0.073, "band_gap_eV": 0.0, "magnetic_order": "none"}, "structure": {"cell": {"a": 4.788, "b": 6.149, "c": 5.3}, "sites": [["Mo", "8d", 0.2459, 0.1217, 0.0793], ["C", "4c", 0, 0.3766, 0.25]], "relaxed_in": "BLYP", "starting_structure": "a calculated one from the Materials Project", "before_relaxation": {"space_group": "Pbcn", "cell": {"a": 4.729, "b": 6.053, "c": 5.21}, "sites": [["Mo", "8d", 0.2455, 0.122, 0.0795], ["C", "4c", 0, 0.3775, 0.25]]}}, "notes_on_the_results": {"notes": ["Relaxed Mo₂C: space group Pbcn, 12 atoms in the primitive cell, 13.00 Å³ per atom, 8.68 g/cm³", "Neighbours: Mo has 3 C (1 at 2.13, 1 at 2.14 and 1 at 2.16 Å) and 12 Mo at 2.91 to 3.08 Å. C has 6 Mo (2 at 2.13, 2 at 2.14 and 2 at 2.16 Å) [CMo₆ octahedron].", "Formation energy: −0.073 eV per atom, from bcc Mo (space group Im-3m) and graphite (space group P6_3/mmc).", "Magnetism: no moments. No lower state came from starting with parallel spins.", "Band gap (BLYP): none, so it is a metal. The density of states at the Fermi level, averaged over about 0.1 eV, is 0.60 per eV per atom."]}, "run_times": {"this_calculation": ["BLYP single point, 5 runs (12 atoms): from 7 s (200 k-points, spin-polarised, light settings) to 16 s (560 k-points) on 4 vCPUs (AMD EPYC), summing to 53 s.", "BLYP relaxation (12 atoms, 252 k-points, 7 steps): 8 s on 16 vCPUs (AMD EPYC).", "BLYP single point with band energies (12 atoms, 300 k-points, bands at 250 k-points): 9 s on 16 vCPUs (AMD EPYC).", "Together these used 8.1 vCPU-minutes."]}}